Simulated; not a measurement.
{"formula": "SnTe2", "space_group": "P6_3mc", "property": "plasma frequency and Fermi velocity", "method": {"name": "r²SCAN+rVV10", "program": "The DFT code and BoltzTraP2 26.3.1", "known_error": "In our tests on 28 metals, its plasma frequencies missed the measured ones by 13% in the median and were mostly too high, most of all in the magnets Fe and FeSn, at 1.7 and 2.6 times the measured."}, "notes": ["BoltzTraP2 interpolated the bands from 576 irreducible k-points. The sums over the Fermi surface are at 300 K, without spin–orbit coupling. The plasma frequency is Drude's, unscreened. All electrons are taken to have one mean free path λ, which isn't calculated. Correlations that make electrons heavier are left out."], "values": {"plasma_frequency_eV": 2.24, "rms_fermi_velocity_1e5_m_per_s": 4.61, "resistivity_times_mean_free_path_1e-16_ohm_m2": 49.6, "lowest_plasma_frequency_eV": 2.1, "highest_plasma_frequency_eV": 2.5, "resistivity_times_mean_free_path_along_best_axis_1e-16_ohm_m2": 40.6, "resistivity_times_mean_free_path_along_worst_axis_1e-16_ohm_m2": 55.7}, "structure": {"cell": {"a": 4.155, "c": 12.711}, "sites": [["Sn", "2b", "1/3", "2/3", 0], ["Te", "2a", 0, 0, 0.1384], ["Te", "2b", "1/3", "2/3", 0.3633]], "relaxed_in": "r²SCAN+rVV10", "starting_structure": "a calculated one from the Open Quantum Materials Database"}, "ground_state": {"method": "r²SCAN+rVV10", "program": "dft", "energy_above_hull_meV_per_atom": 43, "magnetic_order": "none"}, "notes_on_the_results": {"notes": ["The plasma frequency is 2.10 eV in the ab plane and 2.50 along c, with a root mean square of 2.24. On their own k-mesh, these sums have 0.29 states per eV and atom at the Fermi level.", "The resistivity times λ is 55.7 × 10⁻¹⁶ Ω m² in the ab plane and 40.6 along c, with a harmonic mean of 49.6."]}, "run_times": {"this_property": ["r²SCAN+rVV10 single point with band energies (6 atoms, 300 k-points, bands at 48 k-points): 21 s on 4 vCPUs (Intel Xeon).", "r²SCAN+rVV10 single point with band energies, 6 runs (6 atoms, 300 k-points): from 8 s (bands at 120 k-points) to 28 s (bands at 576 k-points) on 16 vCPUs, summing to 98 s.", "BoltzTraP2, band interpolation and Boltzmann transport, 4 runs (6 atoms, 6 bands): from 5 s (48 irreducible k-points) to 7 s (576 irreducible k-points) on 4 vCPUs (AMD EPYC), summing to 23 s.", "Together these used 29 vCPU-minutes."]}}